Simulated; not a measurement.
{"formula": "LaYO2(O2)", "space_group": "Cm", "property": "surface energy and band edges", "of": {"face": "(1 1 0)", "terminations": ["half a plane of O, with O at 0.54 Å and La at 1.28 Å beneath it as cut", "half a plane of O, with Y at 0.77 Å beneath it as cut"]}, "method": {"name": "r²SCAN on a slab", "program": "dft"}, "notes": ["The cut leaves half of one plane on each side, and a face that ends in a whole plane can have very different values.", "The cut breaks 14.1 Y–O (2.32 to 2.67 Å), 10.0 La–O (2.36 to 2.68 Å) and 2.0 O–O (1.49 Å) bonds per nm², for the two new faces together.", "The slab's two sides differ, so its energy and stress are their means, and any pair of numbers is in the order of the terminations.", "The slab is bare and stoichiometric. A learned potential (PET-OMat) chose its cut.", "The remaining notes are on the crystal's structure and ground state.", "The gap in r²SCAN is typically 20 to 30% too narrow, by our tests."], "caution": "Some of these results are doubtful; see the notes after them.", "values": {"mean_surface_energy_J_per_m2": null, "ionisation_energy_eV": null, "electron_affinity_eV": null}, "structure": {"cell": {"a": 6.66, "b": 3.981, "c": 6.462, "beta": 98.01}, "sites": [["La", "2a", 0, 0, 0], ["Y", "2a", 0.398, 0, 0.4614], ["O", "2a", 0.0522, 0, 0.387], ["O", "2a", 0.3546, 0, 0.1062], ["O", "2a", 0.624, 0, 0.7869], ["O", "2a", 0.7826, 0, 0.6462]], "relaxed_in": "r²SCAN", "starting_structure": "a calculated one from the Alexandria database", "slab": {"atoms": 84, "thickness_A": 23.9, "surface_cell": {"a": 6.46, "b": 7.76, "gamma": 83.1}}}, "ground_state": {"method": "r²SCAN", "program": "dft", "energy_above_hull_meV_per_atom": 28, "magnetic_order": "none"}, "notes_on_the_results": {"notes": ["As cut, the slab has an electric field inside, from a polar cut or from charge that passes between its sides, and it wasn't relaxed. Another termination of this face needn't have one. Such a field tilts a slab's levels, and makes its energy depend on its thickness. So its figures are unreliable, and none is given as a value."], "on_the_method": {"known_error": "None applies, since it gives no value."}}, "run_times": {"this_property": ["The learned potential PET-OMat, first guess at the structure, which DFT may not use (6 atoms): 12 s on 4 vCPUs (Intel Xeon).", "The learned potential PET-OMat, screening and relaxations of candidate slabs, 6 runs (at most 128 atoms): from 28 s (1 face) to 2.3 min (12 faces) on 16 vCPUs, summing to 7.4 min.", "r²SCAN single point, 13 runs: from 22 s (42 atoms, 18 k-points, cell with vacuum) to 11 min (84 atoms, 63 k-points, cell with vacuum) on 16 vCPUs, summing to 46 min.", "r²SCAN single point, 9 runs: from 5 s (6 atoms, 144 k-points) to 93 s (36 atoms, 16 k-points, cell with vacuum) on 4 vCPUs, summing to 3.9 min.", "r²SCAN relaxation in a fixed cell (36 atoms, 9 k-points, cell with vacuum, 6 steps): 2.4 min on 4 vCPUs (Intel Xeon Platinum 8375C).", "r²SCAN relaxation in a fixed cell (54 atoms, 9 k-points, cell with vacuum, 6 steps): 40 s on 16 vCPUs (AMD EPYC).", "r²SCAN single point with band energies (54 atoms, 16 k-points, bands at 20 k-points, cell with vacuum): 83 s on 16 vCPUs (AMD EPYC).", "r²SCAN single point with band energies, 2 runs (6 atoms, bands at 1 k-point): 6 s (64 k-points) and 11 s (108 k-points) on 4 vCPUs (AMD EPYC).", "HSE06 single point with band energies (6 atoms, 64 k-points, bands at 7 k-points): 17 s on 16 vCPUs (AMD EPYC).", "HSE06 single point (36 atoms, 4 k-points, cell with vacuum): 7.2 min on 16 vCPUs (AMD EPYC).", "Together these used 17 vCPU-hours.", "These runs were for 8 cuts of its faces together."]}}